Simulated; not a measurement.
{"material": "amorphous Zr₈₃Ga₁₇ oxide", "family": "optical oxide films and glasses", "design": {"base": "Zr", "second": "Ga", "second_percent": 17, "third": null, "third_percent": 0, "fourth": null, "fourth_percent": 0}, "nominal_atomic_percent": {"Ga": 5.83, "O": 65.69, "Zr": 28.47}, "method": "The learned potential PET-MAD-S 1.6 cooled 6 melts of about 102 atoms (starting temperature 3400 to 4100 K) at 75 to 250 K/ps, with its pressure corrected to DFT's, to 45% of their starting temperature, and then to 300 K in a few ps. r²SCAN+rVV10 then relaxed each glass's atoms and volume at 0 K. Springs kept the hot anions from pairing. So fast a quench leaves more disorder than a real glass has, and the composition may really crystallise or unmix. VASP then calculated the cells in r²SCAN+rVV10 at one k-point, without spin. A cell counts as relaxed if no force is over 0.15 eV/Å. A learned potential proposes how the ions follow a strain or a field, and directions in which it slides are pinned. That can leave one cell's modulus a fifth too high. The moduli are Voigt's averages, an upper bound. Neighbours are counted within 1.32 times the cation's usual distance to its three nearest anions, and their means are over the cations. The mean bond length averages each kind of bond's median. The formation energy is from the elements' crystals and molecules, whose runs had their own cutoff and k-meshes, with no correction. The electrons' responses are plain r²SCAN's. The spectrum is of independent electrons on a finer mesh, with the empty bands raised by HSE06's shift. Tauc's line is fitted where α is 30,000 to 200,000 per cm, and no gap is given where it ends well below the cells' lowest transitions. The index is at 633 nm, from ε∞ in a finite field, with that spectrum's dispersion.", "check_against_measurements": {"summary": "Against measurements on dense films and bulk glasses of oxides and oxynitrides, this method's mean error, and its root-mean-square error in a change, were: density 1% low and 5% (45 cases); Young's modulus 18% low and 21% (29 cases); index 1% high and 3% (34 cases); dielectric constant κ 3% low and 37% (76 cases); Tauc gap 13% low and 23% (31 cases, and 1 with no value). Over amorphous materials of all sorts, they were 1% high and 2% for 50 bond lengths, and 1% high and 13% for 53 coordination numbers. No formation energy or thermal conductivity was compared.", "properties": {"density": {"bar": "met", "least_change_taken_as_resolved": "12%"}, "Young's modulus": {"bar": "missed, with an error in a change of 21% (23% among films), against a bar of 11% and 64% for predicting no change", "least_change_taken_as_resolved": "26%"}, "refractive index": {"bar": "missed, with an error in a change of 4.1% among films, against a bar of 3.5% and 19% for predicting no change", "least_change_taken_as_resolved": "7%"}, "dielectric constant κ": {"bar": "missed, with an error in a change of 37% (45% among films), against a bar of 15% and 90% for predicting no change", "least_change_taken_as_resolved": "57%"}, "Tauc gap": {"bar": "missed, with an error in a change of 23%, against a bar of 9% and 39% for predicting no change", "least_change_taken_as_resolved": "26%"}, "mean bond length": {"bar": "missed, with an error in a change of 2.7% among films, against a bar of 2% and 22% for predicting no change", "least_change_taken_as_resolved": "4%"}, "mean coordination number": {"bar": "missed, with an error in a change of 13% (15% among films), against a bar of 10% and 69% for predicting no change", "least_change_taken_as_resolved": "17%"}}}, "known_limit": "In the comparison with measurements, five of nine films with much La or Zr had a calculated κ of 1.6 to 1.8 times the measured one, though two of LaLuO₃ had a third too little. So a rise in κ that comes from adding either may not be real.", "density_g_per_cm3": {"mean": 5.523, "standard_error": 0.061, "cells": 6}, "youngs_modulus_gpa": {"mean": 138.064, "standard_error": 6.469, "cells": 6}, "refractive_index": {"mean": 2.157, "standard_error": 0.015, "cells": 4}, "static_dielectric_constant": {"mean": 22.311, "standard_error": 0.402, "cells": 4}, "tauc_gap_ev": {"mean": 5.131, "standard_error": 0.036, "cells": 4}, "mean_coordination": {"mean": 6.22, "standard_error": 0.04, "cells": 6}, "mean_bond_length_angstrom": {"mean": 2.104, "standard_error": 0.004, "cells": 6}, "formation_energy_ev_per_atom": {"mean": -3.412, "standard_error": 0.009, "cells": 6}, "reuss_lower_bound_on_youngs_modulus_gpa": 126.603, "neighbours": {"Ga": {"O": {"number": 4.639, "median_distance_angstrom": 1.899}}, "O": {"Ga": {"number": 0.418, "median_distance_angstrom": 1.899}, "Zr": {"number": 2.832, "median_distance_angstrom": 2.134}}, "Zr": {"O": {"number": 6.549, "median_distance_angstrom": 2.134}}}, "spectrum": {"note": "Near and below the gap it includes the defect states that so fast a quench leaves.", "photon_energy_ev": [4.1, 4.6, 5.1, 5.6, 6.1, 6.6, 7.1, 7.6, 8.1], "epsilon_2": [0.0, 0.0, 0.021, 0.442, 1.704, 3.489, 5.062, 5.747, 5.929]}, "notes_on_the_results": {"remarks": ["1 of the 6 melts showed Bragg peaks at first, and ended amorphous only when cooled again, faster.", "HSE06's highest filled and lowest empty levels at Γ, which may be a defect's, lie 4.94, 5.23, 5.13, 5.07 eV apart in the cells. It puts the six levels on each side of the gap 1.14 eV further apart, on average, than r²SCAN does.", "Tauc's line is fitted to the cells' mean r²SCAN spectrum of independent electrons, raised by that much, where α is 30,000 to 200,000 cm⁻¹. α first reaches 10,000 cm⁻¹ at 5.30 eV and 100,000 cm⁻¹ at 5.85 eV.", "The cells' own indices are 2.175, 2.186, 2.145, 2.119, and those cells' mean density is 5.487 g/cm³."]}, "run_times": ["melt and quench on the learned potential PET-MAD-S 1.6 (with VASP's single points, to correct its pressure), 6 runs (99 to 102 atoms): 6,680 to 15,645 s each on 4 vCPUs (AMD EPYC).", "r²SCAN+rVV10 relaxation in VASP, 6 runs (99 to 102 atoms): 601 to 1,948 s each on 16 vCPUs (AMD EPYC, Intel Xeon).", "r²SCAN response to a field in VASP, 4 runs (99 to 102 atoms): 1,029 to 4,419 s each on 16 vCPUs (AMD EPYC, Intel Xeon).", "r²SCAN+rVV10 force constants in VASP, 4 runs (99 to 102 atoms): 896 to 1,665 s each on 16 vCPUs (AMD EPYC, Intel Xeon).", "r²SCAN+rVV10 elastic constants in VASP, 6 runs (99 to 102 atoms): 1,460 to 1,878 s each on 16 vCPUs (AMD EPYC, Intel Xeon).", "HSE06 levels in VASP, 4 runs (99 to 102 atoms): 299 to 469 s each on 16 vCPUs (AMD EPYC).", "r²SCAN optical spectrum in VASP, 4 runs (99 to 102 atoms): 683 to 1,044 s each on 16 vCPUs (AMD EPYC, Intel Xeon)."]}